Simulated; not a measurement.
{"formula": "LiVFeSi", "space_group": "F-43m", "property": "relaxed structure and formation energy", "method": {"name": "r²SCAN", "program": "dft", "known_error": "On alloys and other crystals with few anions or none in our tests, it missed measured formation enthalpies by 0.05 eV per atom and volumes by 1.5% on average. Its competing phases and elements may have used any of our builds. Put on one zero, their energies agreed within 0.13 meV per atom in nine of ten, but about one magnetic run in fifty ended in another state."}, "notes": ["A learned potential took the relaxation's first steps, and DFT finished it. No distortion of lower symmetry was looked for, except any that an order of spins or orbitals brings, so the crystal may be unstable against one.", "The hull is built from a list of measured and predicted phases of these elements, in the same method. Most of those were relaxed by a learned potential and then loosely by DFT, which in a few left the potential's cell as it was.", "In our tests the cohesive energies of 22 transition metals missed by 0.4 eV per atom on average, and a compound carries its elements' errors in proportion.", "Our list of phases has no other structure of this formula, so none was compared.", "r²SCAN puts the magnetic metals Cr, Fe and Co too low in energy beside many of their compounds, so one that has been made can seem unstable, most of all where that element is among its competing phases. In our tests, the formation energies of CoSb, Co₂P, Zr₂Co, HfCo₂, FeGe, FeSi and Cr₃Si lay about 0.1 to 0.2 eV per atom above measured ones, but those of Pt's alloys with Cr or Fe (CrPt₃, FePt, FePt₃ and Fe₃Pt) lay about as far below.", "In an intermetallic compound, boride, carbide or silicide of a transition metal, the gap in r²SCAN can be too wide as well as too narrow."], "caution": "Some of these results are doubtful; see the notes after them.", "structure": {"cell": {"a": 5.582}, "sites": [["Li", "4a", 0, 0, 0], ["V", "4c", 0.25, 0.25, 0.25], ["Fe", "4b", 0.5, 0.5, 0.5], ["Si", "4d", 0.75, 0.75, 0.75]], "relaxed_in": "r²SCAN", "before_relaxation": {"source": "a calculated one from the Open Quantum Materials Database", "space_group": "F-43m", "cell": {"a": 5.6}, "sites": [["Li", "4a", 0, 0, 0], ["V", "4c", 0.25, 0.25, 0.25], ["Fe", "4b", 0.5, 0.5, 0.5], ["Si", "4d", 0.75, 0.75, 0.75]]}}, "values": {"formation_energy_eV_per_atom": -0.324, "energy_above_hull_meV_per_atom": 47, "cohesive_energy_eV_per_atom": 4.22, "band_gap_eV": 0.58, "gap_is_direct": false, "least_direct_gap_eV": 1.21, "density_g_per_cm3": 5.41, "volume_Å3_per_atom": 10.87, "magnetic_order": "none", "dimensions_of_bonding": 3, "is_polar": false, "nearest_neighbours_Å": {"Li–Si": 2.42, "Li–V": 2.42, "V–Fe": 2.42}, "neighbours": {"Li": "4 V at 2.42 Å, 4 Si at 2.42 Å and 6 Fe at 2.79 Å", "V": "4 Fe at 2.42 Å, 4 Li at 2.42 Å and 6 Si at 2.79 Å", "Fe": "4 V at 2.42 Å, 4 Si at 2.42 Å and 6 Li at 2.79 Å", "Si": "4 Li at 2.42 Å, 4 Fe at 2.42 Å and 6 V at 2.79 Å"}, "shortest_distances_of_other_pairs_Å": {"Li–Li": 3.95, "V–V": 3.95, "Fe–Fe": 3.95, "Si–Si": 3.95}, "lowest_mixture_of_other_formulas": [{"formula": "Fe2VSi", "space_group": "Fm-3m", "share_of_atoms": 0.433, "formation_energy_eV_per_atom": -0.363, "structure_is_from": "the Materials Project"}, {"formula": "Li21Si5", "space_group": "F-43m", "share_of_atoms": 0.309, "formation_energy_eV_per_atom": -0.239, "structure_is_from": "the Materials Project"}, {"formula": "V5Si3", "space_group": "I4/mcm", "share_of_atoms": 0.219, "formation_energy_eV_per_atom": -0.622, "structure_is_from": "the Materials Project"}, {"formula": "VFe7", "space_group": "I4/mmm", "share_of_atoms": 0.038, "formation_energy_eV_per_atom": -0.08, "structure_is_from": "our own calculations"}], "energy_above_that_mixture_meV_per_atom": 47}, "notes_on_the_results": {"notes": ["With a gap as narrow as this crystal's, r²SCAN can put the wrong valley lowest, as it does in Ge.", "The formation energy is relative to bcc Li, bcc V, ferromagnetic bcc Fe and diamond Si.", "The relaxed crystal is itself among the listed phases, one from OQMD.", "No moments survive from a start with parallel spins.", "The band gap is indirect, from L to X. The least direct gap lies at X."]}, "run_times": {"relaxation_and_ground_state": ["The learned potential PET-OMat, first guess at the structure, which DFT may not use (4 atoms): 8 s on 4 vCPUs (Intel Xeon).", "r²SCAN single point, 2 runs (4 atoms): 6 s (6×6×6 k-mesh, spin-polarised) and 6 s (1,024 k-points) on 4 vCPUs (Intel Xeon).", "r²SCAN relaxation (4 atoms, 432 k-points, 5 steps): 7 s on 4 vCPUs (Intel Xeon).", "r²SCAN single point with band energies, 2 runs (4 atoms, 8×8×8 k-mesh): 4 s (bands at 6 k-points) and 8 s (bands at 108 k-points) on 4 vCPUs (Intel Xeon).", "Together these used 2.6 vCPU-minutes."]}}